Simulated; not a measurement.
{"formula": "CaMgCl4", "space_group": "P2/m", "property": "one free layer's structure and bands, and the energy to peel it off the crystal", "method": {"name": "r²SCAN+rVV10, with HSE06 for the gap that is marked so", "program": "dft", "known_error": "In our tests its exfoliation energies lay within the wide scatter of measurements for three crystals and 35% under the one measurement for a fourth, the gaps of 11 monolayers were on average a fifth narrower than tunnelling spectra give on a substrate (which itself narrows them), and the ionisation energies of three dichalcogenides were within 0.15 eV of the usual values on a substrate, so that with the narrow gaps their affinities came out 0.4 to 0.6 eV too large, while wide-gap BN's ionisation energy was 1.5 eV too small. Those tests were all without HSE06."}, "notes": ["The layer's values leave out spin–orbit coupling.", "The shortest contact between the crystal's layers is Cl–Cl.", "The layer was relaxed with about 14 Å of vacuum between its images, keeping its symmetry, and wasn't tested for distortions or unstable vibrations. Its cell is converged to about 0.3% by its stress, with any steps made between relaxations in fixed cells.", "The space group and the ground state are the bulk crystal's, as are the sizes of the errors in the later notes, though their warnings about the method hold for the layer too.", "The remaining notes are on the crystal's structure and ground state.", "The gap of a halide in r²SCAN+rVV10 is typically 25 to 35% too narrow, by our tests."], "caution": "Some of these results are doubtful; see the notes after them.", "structure": {"free_layer": {"layer_group_in_its_standard_setting": "p2/m11", "cell": {"a": 3.821, "b": 6.702, "gamma": 90.0}, "columns": ["element", "x", "y", "height_Å"], "atoms": [["Ca", 0.0, 0.0, 0.0], ["Mg", 0.5, 0.5, 0.0], ["Cl", 0.5, 0.1917, -1.415], ["Cl", 0.0, 0.648, -1.371], ["Cl", 0.0, 0.352, 1.371], ["Cl", 0.5, 0.8083, 1.415]], "relaxed_in": "r²SCAN+rVV10"}, "bulk_crystal": {"cell": {"a": 5.815, "b": 3.821, "c": 6.702, "beta": 89.28}, "sites": [["Ca", "1a", 0, 0, 0], ["Mg", "1f", 0, 0.5, 0.5], ["Cl", "2m", 0.2338, 0, 0.646], ["Cl", "2n", 0.2446, 0.5, 0.1883]], "relaxed_in": "r²SCAN+rVV10", "starting_structure": "a calculated one from the Alexandria database"}}, "values": {"exfoliation_energy_meV_per_Å2": 10.1, "exfoliation_energy_meV_per_atom": 43, "exfoliation_energy_from_a_better_stacking_meV_per_Å2": 10.7, "layer_band_gap_eV": 6.24, "layer_gap_is_direct": true, "layer_valence_top_at": "Γ", "layer_conduction_bottom_at": "Γ", "layer_band_gap_hse06_eV": 7.04, "layer_ionisation_energy_eV": 8.62, "layer_electron_affinity_eV": 2.38, "layer_magnetic_order": "none", "layer_thickness_between_outermost_nuclei_Å": 2.83, "layer_strain_when_freed_percent": 0.0, "layer_spacing_in_the_crystal_Å": 5.81, "shortest_contact_between_layers_Å": 3.64}, "ground_state": {"method": "r²SCAN+rVV10", "program": "dft", "energy_above_hull_meV_per_atom": 40, "magnetic_order": "none"}, "notes_on_the_results": {"notes": ["By an estimate from runs of rigid layers, the crystal would gain 0.6 meV/Å² by sliding its layers to another stacking.", "Where the edges lie is less sure than the gap, since other valleys may come close.", "In HSE06, by the DFT code, at the same positions and without spin–orbit coupling, the layer's gap is 7.04 eV, direct or nearly so. The crystal's gap in HSE06 is 6.37 eV."]}, "run_times": {"this_property": ["r²SCAN+rVV10 single point, 11 runs (6 atoms): from 8 s (120 k-points) to 13 s (24 k-points, cell with vacuum) on 4 vCPUs (Intel Xeon), summing to 1.7 min.", "r²SCAN+rVV10 relaxation in a fixed cell, 3 runs (6 atoms, 24 k-points, cell with vacuum, 4 steps): 17 s each on 4 vCPUs (Intel Xeon), summing to 51 s.", "r²SCAN+rVV10 single point with band energies, 2 runs (6 atoms, 24 k-points, cell with vacuum): 19 s (bands at 26 k-points) and 26 s (bands at 51 k-points) on 4 vCPUs (Intel Xeon).", "HSE06 single point with band energies, 2 runs (6 atoms): 11 s (15 k-points, bands at 6 k-points, cell with vacuum) and 13 s (48 k-points, bands at 2 k-points) on 16 vCPUs (Intel Xeon).", "Together these used 19 vCPU-minutes."]}}